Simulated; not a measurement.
{"formula": "Ba3Cu4Ga2", "space_group": "C2/m", "property": "Bader charges", "method": {"name": "r²SCAN, with Bader's analysis of the density", "program": "our DFT code", "known_error": "In our tests on over 100 crystals, our DFT code's and VASP's mean charges of an element differed by 0.01 e in the median, and by about 0.3 e at most, in perchlorates, where our DFT code's match a calculation with all the electrons."}, "notes": ["Sites are numbered by element in the order of the structure's list, and are given only where an element's atoms differ by 0.05 e or more.", "A Bader charge is not an oxidation state: in a salt it's usually smaller, and in an alloy it also counts how the atoms share the space.", "Our own script averages the atoms' charges, and gives any maximum of the density on a bond between two like atoms of a non-metal or metalloid to those atoms.", "Electrons between the atoms, as in an electride, count as an atom's unless the density has a maximum there."], "values": {"mean_charges_e": {"Ba": 1.13, "Cu": -0.61, "Ga": -0.48}, "charges_of_unlike_sites_e": {"Ba1": 1.18, "Ba2": 1.1, "Cu1": -0.8, "Cu2": -0.41}, "mean_basin_volumes_Å3": {"Ba": 30.6, "Cu": 21.7, "Ga": 25.2}}, "structure": {"cell": {"a": 11.619, "b": 4.317, "c": 9.284, "beta": 100.36}, "sites": [["Ba", "2a", 0, 0, 0], ["Ba", "4i", 0.3881, 0, 0.6109], ["Cu", "4i", 0.1244, 0, 0.6925], ["Cu", "4i", 0.2594, 0, 0.9326], ["Ga", "4i", 0.3069, 0, 0.2077]], "relaxed_in": "r²SCAN", "starting_structure": "a calculated one from the Alexandria database"}, "ground_state": {"method": "r²SCAN", "program": "our DFT code", "energy_above_hull_meV_per_atom": 39, "magnetic_order": "none"}, "run_times": {"this_property": ["Our DFT code, r²SCAN single point with Bader charges (9 atoms, 432 k-points): 20 s on 16 vCPUs (AMD EPYC)."]}}